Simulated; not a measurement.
{"formula": "CaSn(BO3)2", "space_group": "R-3", "property": "point defect", "of": {"defect": "Li on Ca's site"}, "method": {"name": "DD-RSH-CAM supercell at one k-point, with the atoms held where r²SCAN left them after a search in PBEsol, and corrected for its size", "program": "VASP 6.6.1, with our DFT code for the band gap and the permittivities, and pydefect 0.10.1 for the correction", "known_error": "Four deep acceptors' levels were 0.4 to 1.2 eV deeper than measured."}, "notes": ["Charges from +1 to −1 were calculated, in a supercell of 80 atoms whose images lie 9.7 Å apart. There, at one mean-value k-point, away from Γ, VASP relaxed nine defect structures with PBEsol, and then, with r²SCAN, the best at each charge that the defect held. A relaxation stops, often at its first step in the second functional, once it is predicted to gain under 4 meV more in the first or 8 meV in the second, and that gain is counted. One that runs out of steps may have up to 50 meV left. The size correction (after Kumagai and Oba) uses a static permittivity of 7.6 to 9.0 by axis.", "VASP then ran DD-RSH-CAM on four of the defect's structures and on the perfect cell, with the atoms held. Those are the states that were stable in r²SCAN or might become so, and the hybrid hasn't tested any other charge. The valence-band top is the perfect cell's highest level, moved by r²SCAN's step from its k-point to the true top, and the gap of 8.0 eV is DD-RSH-CAM's by our DFT code. These values leave out spin–orbit coupling, which hardly changes the ground state's gap. DD-RSH-CAM's share of exact exchange falls from 100% at short range to 32% at long range, which is the inverse of the crystal's electronic permittivity, and is half way between at 0.3 Å.", "This Li has no valence electron left to give once the defect's charge is −1, so at +1 the further holes are on the host's atoms. Only the nearest neighbours are listed, so longer bonds may be left out.", "The remaining notes are on the crystal's structure and ground state.", "The gap in r²SCAN is typically 20 to 30% too narrow, by our tests."], "caution": "Some of these results are doubtful; see the notes after them.", "values": {"host_band_gap_eV": 7.99, "stable_charges": [1, 0, -1], "further_charges_may_be_stable": true, "transition_levels": [{"charges": "+1/0", "above_valence_band_eV": 0.63, "below_conduction_band_eV": 7.36}, {"charges": "0/-1", "above_valence_band_eV": 2.53, "below_conduction_band_eV": 5.46}]}, "structure": {"cell": {"a": 4.868, "c": 16.104}, "sites": [["Ca", "3a", 0, 0, 0], ["Sn", "3b", 0, 0, 0.5], ["B", "6c", 0, 0, 0.2396], ["O", "18f", 0.0292, 0.7331, 0.2419]], "relaxed_in": "r²SCAN", "starting_structure": "a measured one from the Crystallography Open Database"}, "ground_state": {"method": "r²SCAN", "program": "our DFT code", "energy_above_hull_meV_per_atom": 0, "magnetic_order": "none"}, "notes_on_the_results": {"notes": ["As the Fermi level rises through the gap, the defect's charge goes from +1 to 0, then −1. (+1/0) lies 0.63 eV above the valence-band top and 7.36 eV below the conduction-band bottom. (0/−1) lies 2.53 eV above the valence-band top and 5.46 eV below the conduction-band bottom.", "Counting from the valence-band top, the study from r²SCAN's energies, in HSE06's gap of 5.9 eV, has (0/−1) at 1.54 eV. That puts (0/−1) 4.34 eV below HSE06's conduction-band bottom. That study's energy at a charge of 0 isn't plain r²SCAN's, whose self-interaction tends to spread a carrier. The trapped hole's energy is taken from its orbital, as calculated in the same structure without that carrier.", "At a charge of −1, it has 6 O at 2.34 Å, where Ca had 6 O at 2.37 Å. At a charge of 0, with one unpaired electron and 78% of the atoms' spin on one O, it has 3 O at 1.98 to 2.06 Å, where Ca had 6 O at 2.37 Å (of which 3 O are now 2.72 to 2.92 Å away), and lies 0.6 Å off the site. At a charge of +1, it has 4 O at 2.00 to 2.40 Å, where Ca had 6 O at 2.37 Å (of which 2 O are now 2.76 to 2.81 Å away), and lies 0.6 Å off the site.", "At a charge of 0, DD-RSH-CAM leaves a force of 1.6 eV/Å, net of any in the perfect cell, on an atom, so that state might gain up to some tenths of an eV by relaxing. With self-interaction taken out, the study in r²SCAN traps a hole 1.54 eV from the valence-band top, at a charge of 0. Methods can differ by half an eV or more on such a carrier, even on one structure.", "No starting structure put a second hole into the first one's distortion, so a state with two may lie lower than any here, which would deepen its level or add one.", "In the study in r²SCAN, the last hole at a charge of +1 is bound hardly more deeply, if at all, than one that traps itself in the perfect crystal, which gains 0.75 eV with its self-interaction avoided. So it may belong or pass to the host, and that charge may not be stable. In our tests on nine oxides of Zn, Cd or main-group metals, DD-RSH-CAM's gap was always wider than the measured one, by 0.7 eV on average. So this gap may be too wide, and levels may lie nearer one edge or both than is given."]}, "run_times": {"this_property": ["Our DFT code, r²SCAN DFPT permittivity and Born charges with their ground state (10 atoms, 98 k-points, further k-points of its own for the field's response): 7 s on 16 vCPUs (AMD EPYC).", "Our DFT code, RPA@r²SCAN dielectric matrix at one q-point with its ground state (10 atoms, 4 k-points, 989 empty bands, 150 eV screening cutoff): 7 s on 16 vCPUs (AMD EPYC).", "Our DFT code, DD-RSH-CAM single point (10 atoms, 4×4×4 k-mesh): 12 s on 16 vCPUs (AMD EPYC).", "Our DFT code, r²SCAN single point (10 atoms, 98 k-points): 6 s on 4 vCPUs (AMD EPYC).", "Our DFT code, HSE06 single point (10 atoms, 4×4×4 k-mesh): 11 s on 16 vCPUs (AMD EPYC).", "Our DFT code, r²SCAN single point with band energies (10 atoms, 196 k-points, bands at 4 k-points): 8 s on 4 vCPUs (AMD EPYC).", "Our DFT code, r²SCAN DFPT Γ-point phonons, permittivity and Born charges with their ground state (10 atoms, 98 k-points, further k-points of its own for the field's response): 12 s on 16 vCPUs (AMD EPYC).", "pydefect, finite-size charge corrections, 13 runs: 2 to 4 s each on 4 vCPUs, summing to 37 s.", "Its runs, timed or not, include those on the perfect crystal, and the semilocal search for the defect's structures."]}}